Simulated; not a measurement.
{"formula": "Gd2RhAu", "space_group": "Amm2", "property": "Bader charges", "method": {"name": "r²SCAN, with Bader's analysis of the density", "program": "our DFT code", "known_error": "In our tests on over 100 crystals, our DFT code's and VASP's mean charges of an element differed by 0.01 e in the median, and by about 0.3 e at most, in perchlorates, where our DFT code's match a calculation with all the electrons."}, "notes": ["A Bader charge is not an oxidation state: in a salt it's usually smaller, and in an alloy it also counts how the atoms share the space.", "Our own script averages the atoms' charges, and gives any maximum of the density on a bond between two like atoms of a non-metal or metalloid to those atoms.", "Electrons between the atoms, as in an electride, count as an atom's unless the density has a maximum there.", "The values leave out spin–orbit coupling.", "The remaining notes are on the crystal's structure and ground state.", "r²SCAN can choose the wrong magnetic order in a metal."], "values": {"mean_charges_e": {"Gd": 1.49, "Rh": -1.47, "Au": -1.51}, "mean_basin_volumes_Å3": {"Gd": 18.3, "Rh": 27.0, "Au": 28.3}}, "structure": {"cell": {"a": 4.444, "b": 3.863, "c": 10.706}, "sites": [["Gd", "2a", 0, 0, 0], ["Gd", "2b", 0.5, 0, 0.282], ["Rh", "2a", 0, 0, 0.7378], ["Au", "2b", 0.5, 0, 0.5632]], "relaxed_in": "r²SCAN", "starting_structure": "a calculated one from the Open Quantum Materials Database"}, "ground_state": {"method": "r²SCAN", "program": "our DFT code", "energy_above_hull_meV_per_atom": 8, "magnetic_order": "ferromagnetic"}, "notes_on_the_results": {"notes": ["The remaining notes are on the crystal's structure and ground state.", "The crystal lies 8 meV per atom above another structure of this formula, one built by analogy with a form of La₂RhAu, in space group P2_1/m."]}, "run_times": {"this_property": ["Our DFT code, r²SCAN single point with Bader charges (4 atoms, 2,560 k-points, spin-polarised): 69 s on 16 vCPUs (AMD EPYC)."]}}